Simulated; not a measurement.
{"formula": "Ti6Rh5Ge", "space_group": "Immm", "property": "plasma frequency and Fermi velocity", "method": {"name": "r²SCAN", "program": "The DFT code and BoltzTraP2 26.3.1", "known_error": "In our tests on 28 metals, its plasma frequencies missed the measured ones by 13% in the median and were mostly too high, most of all in the magnets Fe and FeSn, at 1.7 and 2.6 times the measured."}, "notes": ["BoltzTraP2 interpolated the bands from 2378 irreducible k-points. The sums over the Fermi surface are at 300 K, without spin–orbit coupling. The plasma frequency is Drude's, unscreened. All electrons are taken to have one mean free path λ, which isn't calculated. Correlations that make electrons heavier are left out.", "These are the figures of the magnetic order that is given, and can change much with that order."], "caution": "The crystal's structure or ground state is in some doubt; see the notes after the results.", "values": {"plasma_frequency_eV": 3.02, "rms_fermi_velocity_1e5_m_per_s": 2.71, "resistivity_times_mean_free_path_1e-16_ohm_m2": 16.6, "lowest_plasma_frequency_eV": 2.35, "highest_plasma_frequency_eV": 3.85, "resistivity_times_mean_free_path_along_best_axis_1e-16_ohm_m2": 11.6, "resistivity_times_mean_free_path_along_worst_axis_1e-16_ohm_m2": 23.3}, "structure": {"cell": {"a": 4.067, "b": 7.194, "c": 12.141}, "sites": [["Ti", "4g", 0, 0.2418, 0], ["Ti", "8l", 0, 0.2559, 0.3321], ["Rh", "2b", 0, 0.5, 0.5], ["Rh", "4i", 0, 0, 0.1699], ["Rh", "4j", 0.5, 0, 0.3389], ["Ge", "2c", 0.5, 0.5, 0]], "relaxed_in": "r²SCAN", "starting_structure": "a calculated one from the Alexandria database"}, "ground_state": {"method": "r²SCAN", "program": "dft", "energy_above_hull_meV_per_atom": 90, "magnetic_order": "antiferromagnetic"}, "notes_on_the_results": {"notes": ["The plasma frequency is 3.85 eV along b, 2.66 along a and 2.35 along c, with a root mean square of 3.02. On their own k-mesh, these sums have 0.70 states per eV and atom at the Fermi level.", "The resistivity times λ is 11.6 × 10⁻¹⁶ Ω m² along b, 19.2 along a and 23.3 along c, with a harmonic mean of 16.6.", "The remaining notes are on the crystal's structure and ground state.", "DFT often gives a metal weak moments that the real one lacks, so this one's may not be real."]}, "run_times": {"this_property": ["r²SCAN single point with band energies, 12 runs (12 atoms, 480 k-points, spin-polarised): from 58 s (bands at 414 k-points) to 1.8 min (bands at 413 k-points) on 16 vCPUs (Intel Xeon), summing to 16 min.", "BoltzTraP2, band interpolation and Boltzmann transport, 4 runs (12 atoms, 20 bands): from 6 s (137 irreducible k-points) to 54 s (2,378 irreducible k-points) on 4 vCPUs (AMD EPYC), summing to 80 s.", "Together these used 4.3 vCPU-hours."]}}